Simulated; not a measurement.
{"material": "amorphous Al₈₄La₈Si₈ oxide", "nominal_atomic_percent": {"Al": 33.07, "La": 3.15, "O": 60.63, "Si": 3.15}, "how_its_cells_were_made": "The learned potential PET-MAD-S 1.6 cooled 6 melts of about 100 atoms (starting temperature 3100 to 3700 K) at 68 to 82 K/ps, with its pressure corrected to DFT's, to 45% of their starting temperature, and then to 300 K in a few ps. VASP, in r²SCAN+rVV10 without spin, then relaxed each glass's atoms and volume at 0 K. Springs kept the hot anions from pairing. So fast a quench leaves more disorder than a real glass has, and the composition may really crystallise or unmix.", "cell": "Number 2 of 6. One cell's values scatter about the glass's.", "atoms_in_the_cell": {"Al": 33, "La": 3, "O": 60, "Si": 3}, "structure": {"method": "A learned potential's quench, last relaxed in r²SCAN+rVV10 by our DFT code.", "cubic_cell_side_angstrom": 10.402, "positions_angstrom": {"Al": [[4.41, 10.13, 10.31], [6.72, 3.32, 6.09], [6.42, 6.65, 9.93], [1.03, 1.5, 5.56], [7.16, 9.21, 5.51], [9.25, 7.4, 0.44], [7.37, 9.52, 9.56], [1.7, 1.96, 10.37], [1.92, 8.58, 3.29], [6.32, 2.13, 3.61], [7.96, 4.65, 0.61], [7.79, 7.65, 3.11], [6.59, 3.33, 9.13], [4.22, 2.43, 1.05], [3.49, 3.13, 5.65], [2.42, 6.05, 5.18], [7.71, 5.69, 7.68], [4.2, 4.18, 3.12], [3.35, 7.23, 9.98], [6.22, 9.83, 2.7], [1.4, 2.84, 2.84], [3.93, 0.26, 4.75], [10.29, 3.84, 0.93], [1.0, 8.96, 6.0], [5.3, 6.41, 1.99], [8.47, 4.5, 3.72], [2.15, 5.81, 1.93], [4.63, 5.83, 7.66], [6.09, 6.2, 5.0], [1.36, 9.35, 0.0], [5.32, 0.25, 7.41], [4.08, 8.19, 5.58], [7.08, 1.52, 0.77]], "La": [[9.77, 0.06, 2.61], [9.55, 1.52, 8.44], [0.74, 5.95, 8.7]], "O": [[0.94, 0.52, 9.67], [5.66, 2.32, 10.33], [2.94, 4.36, 4.5], [3.82, 5.3, 1.78], [5.38, 0.58, 3.83], [5.04, 4.16, 8.43], [7.43, 1.22, 2.49], [4.9, 7.16, 0.32], [9.52, 5.58, 0.26], [6.04, 6.76, 8.17], [5.73, 10.3, 1.09], [6.71, 0.23, 6.36], [3.11, 2.78, 2.46], [9.97, 4.47, 4.54], [1.96, 6.61, 0.42], [0.6, 2.11, 1.42], [7.73, 6.14, 4.03], [8.8, 4.01, 2.07], [4.17, 9.82, 6.33], [7.99, 2.95, 10.35], [7.27, 5.02, 9.31], [2.81, 1.55, 5.21], [0.34, 2.82, 6.49], [4.23, 6.25, 5.94], [3.49, 9.14, 3.95], [3.2, 6.37, 8.49], [8.77, 6.93, 8.31], [2.36, 7.8, 5.81], [5.87, 7.97, 5.31], [7.58, 7.94, 10.3], [0.1, 8.21, 9.98], [2.11, 6.78, 3.43], [8.46, 8.22, 6.05], [1.41, 9.36, 1.79], [0.61, 9.19, 4.3], [0.47, 3.33, 9.69], [7.24, 2.67, 7.63], [3.31, 0.97, 0.53], [9.21, 4.74, 7.17], [6.67, 5.1, 6.31], [0.32, 8.07, 7.32], [0.53, 1.77, 3.92], [3.11, 3.14, 9.92], [2.94, 3.6, 7.22], [3.07, 8.98, 9.9], [0.64, 0.19, 6.58], [5.68, 9.86, 8.98], [5.28, 5.54, 3.62], [1.07, 4.47, 2.12], [1.17, 5.41, 6.29], [6.09, 7.97, 2.57], [8.19, 0.4, 0.01], [8.56, 9.6, 8.23], [5.19, 2.86, 5.29], [5.45, 3.07, 2.39], [7.68, 9.37, 3.79], [7.53, 3.16, 4.5], [6.73, 5.73, 1.17], [9.16, 7.92, 2.1], [4.37, 1.6, 8.01]], "Si": [[10.34, 4.36, 6.08], [9.14, 8.27, 7.51], [3.82, 3.04, 8.45]]}}, "density": {"method": "The volume that VASP's r²SCAN+rVV10 gave after the learned potential's quench.", "known_error": "It was 4% from the measured density (root mean square) in 45 oxide glasses and dense films.", "g_per_cm3": 3.47}, "thermal_conductivity": {"method": "Calculated by the harmonic theory of Allen and Feldman, in r²SCAN+rVV10 without spin, by our plane-wave PAW DFT code. That relaxed the cell's atoms again at its volume, to 0.003 eV/Å, and found its force constants by perturbation theory, at 500 eV and Γ. They were interpolated to 4×4×4 wavevectors, with the long-ranged forces of the Born charges. A mode's diffusivity sums its couplings to the others by the heat flux, and we gave that sum's delta function a Gaussian's standard deviation of 1.5 meV, which is four spacings of the lower half of the modes. The modes have Bose–Einstein statistics, and the structure is frozen at every temperature. Anharmonicity, the long free paths of sound waves, any electrons' heat and a film's interfaces are left out.", "known_error": "It usually reads low, and it failed its check on films. For about 55 bulk oxide glasses at room temperature, it gave a median 0.8 of the measured value, and 0.65 to 1.1 for eight in ten. About a quarter of those were measured as diffusivities, which we multiplied by our own heat capacities. For 19 oxide and nitride films the median was 0.8 too, but that range was 0.5 to 1.6, and it predicted the changes between one laboratory's films no better than assuming none. In–Zn and In–Ga–Zn oxides read 0.45 to 0.75, and no oxide of Hf or Zr could be checked. Other temperatures are nearly unchecked, and the cold values can be much lower still, as Si₃N₄'s was at 100 K.", "at_300_k_w_per_m_k": 1.23, "along_x_y_and_z_at_300_k_w_per_m_k": [1.12, 1.28, 1.28], "by_temperature_w_per_m_k": {"100 K": 0.481, "150 K": 0.75, "200 K": 0.959, "250 K": 1.11, "300 K": 1.23, "400 K": 1.38, "500 K": 1.46, "600 K": 1.52}}, "dielectric_response": {"method": "Perturbation theory in r²SCAN+rVV10 by our DFT code, on a shifted 2×2×2 mesh, with the ions' part from the harmonic modes at Γ. One soft mode can dominate that part in a cell.", "known_error": "These weren't themselves checked against measurements. In 356 oxide cells both constants were a median 2% above those of a method in VASP, whose static constant erred by about 25% against measured oxides. That one was 1.6 to 1.8 times too high for five of nine films with much La or Zr, and only 0.4 to 0.6 of the four highest measured constants, those of Nb₂O₅, SrTa₂O₆, LaLuO₃ and a bismuth borate.", "electronic_dielectric_constant": 2.91, "static_dielectric_constant": 9.51, "mean_born_charges_e": {"Al": 2.75, "La": 3.99, "O": -1.87, "Si": 3.09}}, "run_times": ["r²SCAN+rVV10 relaxation, perturbation theory with a field and Allen–Feldman sums in our DFT code (99 atoms): 407 s on 16 vCPUs (AMD EPYC)."]}